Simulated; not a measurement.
{"formula": "AcOBr", "space_group": "P4/nmm", "property": "spin–orbit splittings at the band edges", "method": {"name": "r²SCAN with spin–orbit coupling", "program": "dft", "known_error": "In our tests on 11 semiconductors with no atom heavier than tellurium, r²SCAN's split-off energies were typically 5% under the measured ones (in Carrier and Wei, arXiv:cond-mat/0403409), while its gaps are usually too narrow, and its spin splittings have had only one test against measurement (Sakano et al., arXiv:1205.3005)."}, "notes": ["The bands, and so the gap, were made self-consistent with spin–orbit coupling, with no atom moved.", "The crystal has an inversion, which with time reversal keeps every level twofold, so no band's spins are split.", "The remaining notes are on the crystal's structure and ground state.", "The gap in r²SCAN is typically 20 to 30% too narrow, by our tests.", "With spin–orbit coupling a gap in r²SCAN is usually too narrow, so it needn't be nearer the real one than the gap without."], "values": {"r²SCAN_gap_without_the_coupling_eV": 4.73, "r²SCAN_gap_with_the_coupling_eV": 4.56, "valence_top_at": "Γ", "conduction_bottom_at": "Γ", "valence_split_off_energy_eV": 0.5, "valence_spin_splitting_meV": 0, "valence_spin_splitting_coefficient_α_eV_Å": 0, "conduction_spin_splitting_meV": 0, "conduction_spin_splitting_coefficient_α_eV_Å": 0}, "structure": {"origin_choice": 2, "cell": {"a": 4.307, "c": 7.602}, "sites": [["Ac", "2c", 0.25, 0.25, 0.1642], ["O", "2a", 0.75, 0.25, 0], ["Br", "2c", 0.25, 0.25, 0.6363]], "relaxed_in": "r²SCAN", "starting_structure": "a measured one from the Crystallography Open Database"}, "ground_state": {"method": "r²SCAN", "program": "dft", "energy_above_hull_meV_per_atom": 0, "magnetic_order": "none"}, "notes_on_the_results": {"notes": ["Without the coupling, the valence edge at Γ has three levels within 244 meV. With it, the second pair of levels there lies 156 meV lower than the first, and the third 624 meV lower. That fits one threefold level which the crystal field has split, with a split-off energy of 504 meV, though the levels' orbitals weren't examined.", "Without the coupling, the conduction edge isn't a threefold level that lies clear of the other bands, so it gets no split-off energy."]}, "run_times": {"this_property": ["r²SCAN+SOC single point with band energies (6 atoms, 64 k-points, with a search for the band edges over many further k-points): 24 s on 16 vCPUs (AMD EPYC)."]}}